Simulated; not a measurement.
{"formula": "Si2ON2", "space_group": "Cmc2_1", "property": "a dopant's or impurity's charge states, levels and formation energy", "of": {"defect": "Bi on Si's site"}, "series": ["Guests on Si's site in Si2ON2 (Cmc2_1)", "Bi on Si's site in different crystals"], "results": {"r²SCAN": {"method": {"name": "r²SCAN supercell at one k-point, searched from several starting structures in PBEsol, corrected for its size, and set against HSE06's band edges, with the energies of the states that are stable or nearly so from a larger supercell of 160 atoms", "program": "VASP 6.6.1 for the supercells and the alignment of the band edges, and our DFT code for the host's permittivities, gap in HSE06 and competing phases, with our own scripts for the search, the relaxations and the size correction", "known_error": "As it's run here, 16 levels of single donors were 0.12 eV from measured ones on average, or 39% of their mean depth. It gave no value for 4 more, which may be the harder ones. The tests of the method as it's run here weren't blind: the calculation, and our rules for which values count, were refined after results on those cases had been seen, though nothing was fitted to them. With earlier builds and no larger supercell, a blind test missed our pass mark on 20 donors, whose depths were 0.15 eV from measured ones on average (75% of the mean depth). Localised holes have come out as much as 0.8 eV too deep, which for Zn in Ga₂O₃ was 108% of the measured depth. Formation energies were checked only for 8 interstitial 3d metals in Si, and were 0.43 eV (16%) from measured ones on average, and mostly too low.", "formation_energies": "They are VASP's, all lowered by 0.06 eV, which is our DFT code's difference from it on single points at a charge of −1, each with its own elements. That is because VASP's PAW files here are lighter."}, "values": {"host_band_gap_in_HSE06_eV": 6.62, "stable_charges": [1, 0, -1, -3, -4], "transition_levels": [{"charges": "+1/0", "above_valence_band_eV": null, "below_conduction_band_eV": null}, {"charges": "0/-1", "rests_on": "the carrier's orbital in the distorted cell without it, which avoids self-interaction", "above_valence_band_eV": 2.77, "below_conduction_band_eV": 3.85, "kind": "hole localised at the defect"}, {"charges": "-1/-3", "above_valence_band_eV": 5.65, "below_conduction_band_eV": 0.96}, {"charges": "-3/-4", "above_valence_band_eV": 5.96, "below_conduction_band_eV": 0.66}], "formation_energy_with_fermi_level_at_valence_band_top_eV": {"+1": 4.75, "0": 6.29, "-1": 9.06, "-2": 15.07, "-3": 20.36, "-4": 26.32, "-5": 33.33}, "formation_energy_with_fermi_level_in_mid_gap_eV": 5.75, "growth_for_these_energies": {"favours_the_defect": "most", "chemical_potentials_from_elements_at_0_K_eV": {"Bi": 0.0, "Si": -1.69}, "in_equilibrium_with": ["elemental Bi", "N₂ gas at 1000 K and 1 bar", "solid SiO₂ from the Materials Project"]}, "unpaired_electrons": {"+1": 0, "0": 1, "-1": 0, "-3": 0, "-4": 1}, "capture_of_a_carrier": {"charge_before": 0, "captures": "electron", "zero_phonon_line_eV": 3.85, "relaxation_energy_eV": 1.09, "mean_phonon_energy_meV": 76, "huang_rhys_factor": null, "classical_barrier_to_nonradiative_capture_eV": 1.73, "emission_peak_if_radiative_eV": 2.75, "emission_width_at_300_K_eV": 0.72}}, "bader_charges": {"method": "Bader's partition of r²SCAN's density in our DFT code, on VASP's structures and spins, in units of e. They are usually much smaller than formal charges.", "by_the_cell's_charge": {"+1": {"guest": 2.23, "atom_that_it_replaces": 3.26, "nearest_neighbours": [{"element": "O", "count": 1, "mean_charge": -1.3, "in_the_perfect_crystal": -1.7}, {"element": "N", "count": 3, "mean_charge": -1.98, "in_the_perfect_crystal": -2.41}]}, "−1": {"guest": 1.77, "atom_that_it_replaces": 3.26, "nearest_neighbours": [{"element": "O", "count": 1, "mean_charge": -1.54, "in_the_perfect_crystal": -1.7}, {"element": "N", "count": 3, "mean_charge": -2.21, "in_the_perfect_crystal": -2.41}]}, "−3": {"guest": 1.1, "atom_that_it_replaces": 3.26, "nearest_neighbours": [{"element": "Si", "count": 1, "mean_charge": 2.44, "in_the_perfect_crystal": 3.26}, {"element": "O", "count": 1, "mean_charge": -1.59, "in_the_perfect_crystal": -1.7}, {"element": "N", "count": 2, "mean_charge": -2.2, "in_the_perfect_crystal": -2.41}]}, "−4": {"guest": 0.72, "atom_that_it_replaces": 3.26, "nearest_neighbours": [{"element": "Si", "count": 1, "mean_charge": 2.31, "in_the_perfect_crystal": 3.26}, {"element": "O", "count": 1, "mean_charge": -1.61, "in_the_perfect_crystal": -1.7}, {"element": "N", "count": 3, "mean_charge": -2.31, "in_the_perfect_crystal": -2.41}]}}}, "second_code": {"method": "Our DFT code repeated the stable states in r²SCAN as single points on VASP's structures and spins, with its own PAW files and its own energies of the elements. It then searched each for a lower electronic state, with the spin free and the atoms held. The structures, the band edges, any change in a larger supercell and any hydrogen-like estimate are taken from the first calculation, so those aren't checked. For a localised carrier only the closed shell at its structure was repeated, since its energy is taken from that.", "levels_above_valence_band": {"(0/−1)": {"VASP_eV": 2.77, "dft_eV": 2.81, "difference_as_percent_of_the_gap": 0.6}, "(−1/−3)": {"VASP_eV": 5.65, "dft_eV": 5.65, "difference_as_percent_of_the_gap": 0.0}, "(−3/−4)": {"VASP_eV": 5.96, "dft_eV": 5.92, "difference_as_percent_of_the_gap": -0.6}}, "formation_energy_from_the_elements_in_mid_gap": {"VASP_eV": 7.5, "dft_eV": 7.44, "difference_as_percent": -0.7}, "search_by_charge": {"+1": "It found no state more than 0.05 eV lower.", "−1": "It found no state more than 0.05 eV lower.", "−3": "It found no state more than 0.05 eV lower.", "−4": "It found no state more than 0.05 eV lower."}}, "g0w0": {"method": "Our DFT code ran G₀W₀ from r²SCAN, without spin–orbit coupling, on the host's own cell, with a k-mesh of 3×3×3, and on the defect's closed shells, with the supercell's 80 sites and one k-point. A closed shell's quasiparticle gives the level with the atoms held, and our own code corrects that for the cell's size, taking its charge as a point. VASP's energy of the relaxation that follows is added where an electron leaves, and subtracted where one arrives. A level that takes several electrons at once is the mean of its steps. These levels weren't converged in the cell's size or checked against measurements, and a d or f level can depend strongly on the functional from which G₀W₀ starts.", "host's_gap_eV": 7.62, "levels": {"(−1/−3)": {"r²SCAN's_level_as_percent_of_HSE06's_gap": 85, "G₀W₀'s_level_above_its_valence_band_eV": 6.2, "as_percent_of_its_gap": 81, "steps": [{"from_charge": -1, "to_charge": -2, "G₀W₀'s_level_with_the_atoms_held_eV": 7.97, "r²SCAN's_relaxation_energy_eV": 1.16, "change_in_a_larger_supercell_eV": -0.17}, {"from_charge": -3, "to_charge": -2, "G₀W₀'s_level_with_the_atoms_held_eV": 3.56, "r²SCAN's_relaxation_energy_eV": 1.92, "change_in_a_larger_supercell_eV": 0.28}]}, "(−3/−4)": {"r²SCAN's_level_as_percent_of_HSE06's_gap": 90, "G₀W₀'s_level_above_its_valence_band_eV": 6.57, "as_percent_of_its_gap": 86, "steps": [{"from_charge": -3, "to_charge": -4, "G₀W₀'s_level_with_the_atoms_held_eV": 8.13, "r²SCAN's_relaxation_energy_eV": 1.3, "change_in_a_larger_supercell_eV": -0.25}]}}}}, "HSE06": {"method": {"name": "HSE06 supercell at one k-point, with the atoms relaxed from where r²SCAN left them after a search in PBEsol, and also from where the other hybrid did, and corrected for its size, with r²SCAN's changes of energy in a larger supercell of 160 atoms", "program": "Our DFT code, after the semilocal runs in VASP 6.6.1, with our own scripts for the search, the relaxations and the size correction", "known_error": "As it's run here, 19 levels of single donors were 0.10 eV from measured ones on average, or 32% of their mean depth. It gave no value for 1 more, which may be the harder ones. The tests of the method as it's run here weren't blind: the calculation, and our rules for which values count, were refined after results on those cases had been seen, though nothing was fitted to them. With an earlier build of VASP, no larger supercell and the atoms held, a blind test missed our pass mark on 20 donors, whose depths were 0.13 eV from measured ones on average (59% of the mean depth). It usually binds a localised hole less deeply than the study in r²SCAN does."}, "values": {"host_band_gap_eV": 6.6, "stable_charges": [1, 0, -1, -3, -4], "transition_levels": [{"charges": "+1/0", "above_valence_band_eV": 1.94, "below_conduction_band_eV": 4.66}, {"charges": "0/-1", "above_valence_band_eV": 2.48, "below_conduction_band_eV": 4.11}, {"charges": "-1/-3", "above_valence_band_eV": 5.63, "below_conduction_band_eV": 0.97}, {"charges": "-3/-4", "above_valence_band_eV": 5.9, "below_conduction_band_eV": 0.7}], "capture_of_a_carrier": {"charge_before": 0, "captures": "electron", "zero_phonon_line_eV": 4.11, "relaxation_energy_eV": 1.21, "mean_phonon_energy_meV": 79, "huang_rhys_factor": null, "classical_barrier_to_nonradiative_capture_eV": 1.75, "emission_peak_if_radiative_eV": 2.91, "emission_width_at_300_K_eV": 0.76}}, "second_code": {"method": "For a random sample, VASP repeated this study in HSE06 with its own PAW files, from the same structures of r²SCAN's, which it relaxed. It shares the host's gap, the step from the supercell's k-point to the valence-band top, the permittivity and r²SCAN's changes in a larger supercell. But for any start with a further hole, it tried only the spins that r²SCAN had, and made no search for a lower state.", "levels_above_valence_band": {"(+1/0)": {"dft_eV": 1.94, "VASP_eV": 1.8, "difference_as_percent_of_the_gap": -2.0}, "(0/−1)": {"dft_eV": 2.48, "VASP_eV": 2.41, "difference_as_percent_of_the_gap": -1.0}, "(−1/−3)": {"dft_eV": 5.63, "VASP_eV": 5.61, "difference_as_percent_of_the_gap": -0.2}, "(−3/−4)": {"dft_eV": 5.89, "VASP_eV": 5.93, "difference_as_percent_of_the_gap": 0.6}}, "formation_energy_from_the_elements_in_mid_gap": {"dft_eV": 7.56, "VASP_eV": 7.67, "difference_as_percent": 1.5}}}, "DD-RSH-CAM": {"method": {"name": "DD-RSH-CAM supercell at one k-point, with the atoms relaxed from where r²SCAN left them after a search in PBEsol, and also from where the other hybrid did, and from its own state with a further hole, and corrected for its size, with r²SCAN's changes of energy in a larger supercell of 160 atoms", "program": "Our DFT code, after the semilocal runs in VASP 6.6.1, with our own scripts for the search, the relaxations and the size correction", "known_error": "As it's run here, 20 levels of single donors were 0.15 eV from measured ones on average, or 50% of their mean depth, and mostly too deep. The tests of the method as it's run here weren't blind: the calculation, and our rules for which values count, were refined after results on those cases had been seen, though nothing was fitted to them. With an earlier build of VASP, no larger supercell and the atoms held, a blind test missed our pass mark on 17 donors, whose depths were 0.19 eV from measured ones on average (79% of the mean depth). Localised holes have come out over 1 eV too deep, which for Li in MgO is over 150% of the measured depth."}, "values": {"host_band_gap_eV": 8.13, "stable_charges": [1, 0, -1, -3, -4, -5], "transition_levels": [{"charges": "+1/0", "above_valence_band_eV": 3.02, "below_conduction_band_eV": 5.11}, {"charges": "0/-1", "above_valence_band_eV": 3.57, "below_conduction_band_eV": 4.55}, {"charges": "-1/-3", "above_valence_band_eV": 6.82, "below_conduction_band_eV": 1.31}, {"charges": "-3/-4", "above_valence_band_eV": 6.93, "below_conduction_band_eV": 1.2}, {"charges": "-4/-5", "above_valence_band_eV": 7.88, "below_conduction_band_eV": 0.25}], "capture_of_a_carrier": {"charge_before": 0, "captures": "electron", "zero_phonon_line_eV": 4.55, "relaxation_energy_eV": 1.21, "mean_phonon_energy_meV": 81, "huang_rhys_factor": null, "classical_barrier_to_nonradiative_capture_eV": 2.31, "emission_peak_if_radiative_eV": 3.34, "emission_width_at_300_K_eV": 0.77}}, "second_code": {"method": "For a random sample, VASP repeated this study in DD-RSH-CAM with its own PAW files, from the same structures of r²SCAN's, which it relaxed. It shares the host's gap, the step from the supercell's k-point to the valence-band top, the permittivity and r²SCAN's changes in a larger supercell. But for any start with a further hole, it tried only the spins that r²SCAN had, and made no search for a lower state.", "levels_above_valence_band": {"(+1/0)": {"dft_eV": 3.02, "VASP_eV": 2.87, "difference_as_percent_of_the_gap": -1.8}, "(0/−1)": {"dft_eV": 3.57, "VASP_eV": 3.49, "difference_as_percent_of_the_gap": -1.0}, "(−1/−3)": {"dft_eV": 6.82, "VASP_eV": 6.79, "difference_as_percent_of_the_gap": -0.3}, "(−3/−4)": {"dft_eV": 6.93, "VASP_eV": 6.87, "difference_as_percent_of_the_gap": -0.8}, "(−4/−5)": {"dft_eV": 7.88, "VASP_eV": 7.96, "difference_as_percent_of_the_gap": 0.9}}}}}, "agreement": "The functionals r²SCAN, HSE06 and DD-RSH-CAM agree that this defect can turn positive (a donor level) or negative (an acceptor level), but not on its charges: in r²SCAN and HSE06 it is stable at a charge of +1, 0, −1, −3 and −4; in DD-RSH-CAM at +1, 0, −1, −3, −4 and −5. A level counts here however deep it is, and needn't dope the crystal. Of the levels that can be compared, (+1/0) differs most: HSE06 and DD-RSH-CAM put it 29% and 37% of the way up their gaps, and differ by 8% of the gap. Levels that aren't settled in r²SCAN are left out of this comparison, and may differ more. These results aren't independent: the hybrids start from r²SCAN's structures and spins, from each other's, or from their own with a further hole, and try no other charge, and r²SCAN takes HSE06's band edges.", "formation_energy_from_the_elements_in_mid_gap": {"about": "The guest comes from its element at 0 K, and any atom that it replaces returns to its own, so no compound limits their chemical potentials. The Fermi level is in the middle of HSE06's gap, and each method has its own lowest charge there. The elements have r²SCAN's structures and magnetic orders in each method, but for weak moments and moves worth under 0.05 eV, and any change that r²SCAN found in a larger supercell is added in each, unless the notes on HSE06 say otherwise. Unless it's noted otherwise, the r²SCAN and rev-vdW-DF2 values are VASP's, shifted by our DFT code's difference from it on single points in r²SCAN. The HSE06 value comes from the same code and supercells as its levels, with no dispersion forces. The rev-vdW-DF2 value comes from single points in VASP on r²SCAN's structures and spins, at each charge within 0.5 eV of the lowest in r²SCAN. HSE06's and rev-vdW-DF2's formation energies haven't been checked against measurements.", "r²SCAN": {"program": "VASP, shifted towards our DFT code", "charge": -1, "energy_eV": 7.44}, "HSE06": {"program": "our DFT code", "charge": -1, "energy_eV": 7.56, "by_charge_with_fermi_level_at_valence_band_top_eV": {"+1": 6.44, "0": 8.38, "−1": 10.86, "−3": 22.11, "−4": 28.01}}, "rev-vdW-DF2": {"program": "VASP, shifted towards our DFT code", "charge": -1, "energy_eV": 6.85}, "agreement": {"on_the_sign": "they agree", "spread_eV": 0.71, "spread_as_percent_of_the_mean_size": 10}}, "explaining_quantities": {"about": "These are for the first supercell, and the charges that came out stable, except those whose energy is only an estimate. Each functional relaxes from the last one's structure, and stops once it's predicted to gain under 8 meV more (16 in r²SCAN, after its first step), so distances may be a few hundredths of an Å off its own minimum, or still the last one's. One k-point can split bonds that should be equal, by as much as 6% for a soft centre in a narrow gap, and so a splitting of that size doesn't show a real distortion. A guest's move off its site may be false too. Orbitals are Kohn–Sham ones at the supercell's one k-point, which misses the band edges, and count from that functional's own valence-band top with no correction for the cell's charge, so they aren't transition levels. The nearest atoms needn't all be bonded.", "host_band_edges_on_r²SCAN's_structure_with_the_mean_potentials_aligned": {"r²SCAN": {"valence_band_top_eV": 0.0, "conduction_band_bottom_eV": 5.63}, "HSE06": {"valence_band_top_eV": -0.72, "conduction_band_bottom_eV": 5.9}}, "host_static_permittivity_in_r²SCAN_principal_values": [5.4, 6.1, 6.5], "r²SCAN": {"moments_and_shares": "within VASP's atomic spheres", "nearest_atoms_of_the_replaced_atom_Å": {"O": [1.62], "N": [1.72, 1.72, 1.73]}, "by_charge": {"+1": {"no_atom_moved_in_this_functional": true, "nearest_atoms_Å": {"O": [2.01], "N": [2.04, 2.05, 2.07]}, "guest_off_its_site_Å": 0.22, "largest_move_of_a_host_atom_Å": 0.7, "the_cell's_moment_μB": 0, "highest_filled_orbital": {"eV": -0.21, "percent_on_the_guest": 0}, "lowest_empty_orbital": {"eV": 1.62, "percent_on_the_guest": 28}}, "0": {"nearest_atoms_Å": {"N": [2.12, 2.12, 2.14], "O": [2.13]}, "guest_off_its_site_Å": 0.43, "largest_move_of_a_host_atom_Å": 0.94, "percent_of_the_trapped_carrier_on_the_guest": 28}, "-1": {"nearest_atoms_Å": {"N": [2.18, 2.26, 2.26], "O": [2.2]}, "guest_off_its_site_Å": 0.65, "largest_move_of_a_host_atom_Å": 1.03, "the_cell's_moment_μB": 0, "highest_filled_orbital": {"eV": 1.13, "percent_on_the_guest": 26}, "lowest_empty_orbital": {"eV": 5.39, "percent_on_the_guest": 60}}, "-3": {"nearest_atoms_Å": {"N": [2.26, 2.4], "O": [2.53], "Si": [2.57]}, "guest_off_its_site_Å": 1.67, "largest_move_of_a_host_atom_Å": 2.44, "the_cell's_moment_μB": 0, "highest_filled_orbital": {"eV": 1.53, "percent_on_the_guest": 47}, "lowest_empty_orbital": {"eV": 4.39, "percent_on_the_guest": 60}}, "-4": {"nearest_atoms_Å": {"O": [2.45], "N": [2.51, 2.67, 2.98], "Si": [2.53]}, "guest_off_its_site_Å": 1.5, "largest_move_of_a_host_atom_Å": 2.48, "the_cell's_moment_μB": 1, "moment_on_the_guest_μB": 0.52, "highest_filled_orbital": {"eV": 2.9, "percent_on_the_guest": 66}, "lowest_empty_orbital": {"eV": 4.13, "percent_on_the_guest": 72}}}}, "HSE06": {"moments_and_shares": "Hirshfeld's and Voronoi's, in our DFT code", "nearest_atoms_of_the_replaced_atom_Å": {"O": [1.62], "N": [1.72, 1.72, 1.73]}, "by_charge": {"+1": {"nearest_atoms_Å": {"O": [1.96], "N": [2.01, 2.01, 2.03]}, "guest_off_its_site_Å": 0.16, "largest_move_of_a_host_atom_Å": 0.59, "the_cell's_moment_μB": 0, "highest_filled_orbital": {"eV": -0.24, "percent_on_the_guest": 0}, "lowest_empty_orbital": {"eV": 3.05, "percent_on_the_guest": 28}}, "0": {"nearest_atoms_Å": {"O": [2.1], "N": [2.1, 2.1, 2.12]}, "guest_off_its_site_Å": 0.41, "largest_move_of_a_host_atom_Å": 0.9, "the_cell's_moment_μB": 1, "moment_on_the_guest_μB": 0.23, "highest_filled_orbital": {"eV": 1.22, "percent_on_the_guest": 26}, "lowest_empty_orbital": {"eV": 3.03, "percent_on_the_guest": 24}}, "-1": {"nearest_atoms_Å": {"N": [2.15, 2.23, 2.25], "O": [2.17]}, "guest_off_its_site_Å": 0.63, "largest_move_of_a_host_atom_Å": 1.01, "the_cell's_moment_μB": 0, "highest_filled_orbital": {"eV": 1.37, "percent_on_the_guest": 22}, "lowest_empty_orbital": {"eV": 6.39, "percent_on_the_guest": 35}}, "-3": {"nearest_atoms_Å": {"N": [2.23, 2.37], "O": [2.56], "Si": [2.58]}, "guest_off_its_site_Å": 1.65, "largest_move_of_a_host_atom_Å": 2.44, "the_cell's_moment_μB": 0, "highest_filled_orbital": {"eV": 1.79, "percent_on_the_guest": 34}, "lowest_empty_orbital": {"eV": 5.39, "percent_on_the_guest": 40}}, "-4": {"nearest_atoms_Å": {"O": [2.48], "N": [2.49, 2.67, 2.98], "Si": [2.54]}, "guest_off_its_site_Å": 1.49, "largest_move_of_a_host_atom_Å": 2.49, "the_cell's_moment_μB": 1, "moment_on_the_guest_μB": 0.6, "highest_filled_orbital": {"eV": 3.21, "percent_on_the_guest": 49}, "lowest_empty_orbital": {"eV": 4.99, "percent_on_the_guest": 50}}}}, "DD-RSH-CAM": {"moments_and_shares": "Hirshfeld's and Voronoi's, in our DFT code", "nearest_atoms_of_the_replaced_atom_Å": {"O": [1.61], "N": [1.72, 1.72, 1.73]}, "by_charge": {"+1": {"nearest_atoms_Å": {"O": [1.94], "N": [1.99, 1.99, 2.01]}, "guest_off_its_site_Å": 0.15, "largest_move_of_a_host_atom_Å": 0.58, "the_cell's_moment_μB": 0, "highest_filled_orbital": {"eV": -0.25, "percent_on_the_guest": 0}, "lowest_empty_orbital": {"eV": 4.99, "percent_on_the_guest": 30}}, "0": {"nearest_atoms_Å": {"N": [2.07, 2.1, 2.12], "O": [2.08]}, "guest_off_its_site_Å": 0.4, "largest_move_of_a_host_atom_Å": 0.9, "the_cell's_moment_μB": 1, "moment_on_the_guest_μB": 0.23, "highest_filled_orbital": {"eV": 1.32, "percent_on_the_guest": 30}, "lowest_empty_orbital": {"eV": 4.9, "percent_on_the_guest": 26}}, "-1": {"nearest_atoms_Å": {"N": [2.12, 2.22, 2.26], "O": [2.15]}, "guest_off_its_site_Å": 0.64, "largest_move_of_a_host_atom_Å": 1.03, "the_cell's_moment_μB": 0, "highest_filled_orbital": {"eV": 1.59, "percent_on_the_guest": 25}, "lowest_empty_orbital": {"eV": 8.05, "percent_on_the_guest": 33}}, "-3": {"nearest_atoms_Å": {"N": [2.21, 2.35], "Si": [2.59], "O": [2.62]}, "guest_off_its_site_Å": 1.61, "largest_move_of_a_host_atom_Å": 2.54, "the_cell's_moment_μB": 0, "highest_filled_orbital": {"eV": 2.13, "percent_on_the_guest": 37}, "lowest_empty_orbital": {"eV": 7.03, "percent_on_the_guest": 40}}, "-4": {"nearest_atoms_Å": {"O": [2.5], "N": [2.5, 2.66, 3.01], "Si": [2.52]}, "guest_off_its_site_Å": 1.5, "largest_move_of_a_host_atom_Å": 2.57, "the_cell's_moment_μB": 1, "moment_on_the_guest_μB": 0.61, "highest_filled_orbital": {"eV": 3.44, "percent_on_the_guest": 51}, "lowest_empty_orbital": {"eV": 6.56, "percent_on_the_guest": 51}}, "-5": {"nearest_atoms_Å": {"O": [2.28], "Si": [2.47], "N": [2.79, 2.96]}, "guest_off_its_site_Å": 1.71, "largest_move_of_a_host_atom_Å": 2.73, "the_cell's_moment_μB": 0, "highest_filled_orbital": {"eV": 4.25, "percent_on_the_guest": 54}, "lowest_empty_orbital": {"eV": 8.38, "percent_on_the_guest": 34}}}}}, "structure": {"host": {"relaxed_in": "r²SCAN", "relaxed_by": "our DFT code", "cell": {"a": 8.885, "b": 5.501, "c": 4.856}, "sites": [["Si", "8b", 0.1768, 0.1507, 0], ["O", "4a", 0, 0.2111, 0.0515], ["N", "8b", 0.2182, 0.1241, 0.6551]], "starting_structure": "a measured one from the Crystallography Open Database"}, "defect_in_r²SCAN": {"supercell_vectors_Å": [[8.885, -5.501, 0.0], [-8.885, -5.501, 0.0], [0.0, -5.501, -9.712]], "the_16_nearest_atoms_from_the_guest_by_charge_Å": {"+1": [["O", -1.8, 0.74, 0.51], ["N", 0.6, -0.27, -1.93], ["N", 1.43, 1.21, 0.82], ["N", 0.36, -1.87, 0.81], ["Si", 0.15, -1.81, 2.51], ["Si", 0.17, -1.84, -2.5], ["Si", 1.58, 1.02, -2.5], ["Si", 1.6, 0.99, 2.52], ["Si", 1.59, 2.72, 0.0], ["N", 1.11, 2.46, -1.65], ["Si", -3.2, -0.02, 0.08], ["N", 0.58, -0.25, 3.15], ["O", -1.38, -2.01, -2.1], ["Si", 1.45, -2.92, -0.01], ["N", 1.07, -3.05, -1.68], ["N", -3.28, -1.57, 0.81]], "0": [["N", 1.55, 1.11, 0.93], ["N", 1.07, -0.45, -1.78], ["O", -1.76, 0.74, 0.93], ["N", 0.52, -1.86, 0.93], ["O", -1.14, -1.93, -1.98], ["Si", 0.43, -1.88, -2.38], ["N", 1.26, 2.36, -1.52], ["Si", -3.07, 0.0, 0.3], ["Si", 1.81, 0.93, -2.37], ["Si", 1.75, 2.6, 0.13], ["Si", 0.31, -1.85, 2.6], ["Si", 1.75, 0.9, 2.6], ["Si", 1.57, -2.94, 0.13], ["N", 0.77, -0.33, 3.3], ["N", -3.17, -0.21, -1.41], ["N", -3.17, -1.59, 0.97]], "-1": [["N", 1.61, 0.97, 1.09], ["O", -1.66, 0.29, 1.41], ["N", 0.56, -1.93, 1.03], ["N", 1.43, -0.68, -1.61], ["O", -0.96, -1.95, -1.83], ["N", 1.33, 2.18, -1.38], ["Si", -2.96, -0.19, 0.59], ["Si", 0.64, -1.99, -2.22], ["Si", 1.97, 0.76, -2.22], ["Si", 1.84, 2.43, 0.28], ["N", -3.05, -0.36, -1.16], ["Si", 0.36, -1.94, 2.7], ["Si", 1.83, 0.75, 2.73], ["Si", 1.62, -3.03, 0.29], ["N", 0.86, -0.47, 3.47], ["Si", -2.56, -1.83, -1.98]], "-3": [["N", 2.06, 0.16, 0.93], ["N", 1.27, -1.18, -1.67], ["O", -1.29, 0.6, 2.09], ["Si", -2.17, -1.38, 0.09], ["Si", 2.51, 1.6, 0.16], ["N", 2.14, 1.5, -1.54], ["O", -0.39, 2.35, -2.11], ["N", 1.46, -2.72, 0.9], ["N", -3.2, -0.14, 0.69], ["Si", 2.37, -0.08, -2.28], ["N", -2.49, -1.51, -1.6], ["N", 1.63, 2.88, 0.91], ["Si", 2.42, -0.1, 2.54], ["N", -2.88, 1.29, -1.63], ["N", -2.3, 2.63, 0.8], ["Si", -3.34, 1.45, 0.04]], "-4": [["O", -1.48, 0.77, 1.79], ["N", 1.22, -1.03, -1.94], ["Si", -2.25, -1.13, -0.26], ["N", 2.57, 0.35, 0.62], ["N", 1.38, -2.57, 0.59], ["Si", 2.57, 1.79, -0.16], ["N", 2.06, 1.66, -1.84], ["Si", 2.54, 0.1, 2.23], ["N", -3.37, 0.03, 0.38], ["Si", 2.29, 0.08, -2.55], ["N", 1.57, 3.02, 0.6], ["O", -0.47, 2.5, -2.41], ["N", 1.5, -1.11, 2.99], ["N", -2.63, -1.35, -1.94], ["Si", 1.13, -2.63, 2.19], ["N", -2.36, -2.67, 0.55]]}}}, "notes": {"on all the methods": ["Charges from +1 to −5 were calculated, in a supercell of 80 atoms whose images lie 10.4 Å apart. There, at one mean-value k-point, away from Γ, VASP relaxed 115 defect structures with PBEsol, and then, with r²SCAN, the best at each charge that the defect held. A relaxation stops, often at its first step in the second functional, once it is predicted to gain under 4 meV more in the first or 8 meV in the second (16 after its first step), and that gain is counted. One that runs out of steps may have up to 50 meV left. The size correction (after Kumagai and Oba) uses a static permittivity of 5.4 to 6.5 by axis. Of the structures in PBEsol, 60 began from random distortions, at charges of +1, 0, −1, −2, −3, −4 and −5, and two of these came to no usable end. Where PBEsol left other forms near the best there, the lowest few were relaxed in r²SCAN too. Last, eleven in PBEsol began from the best structure of a nearby charge, which led to a lower state at a charge of −3. That stage, with its finds carried to nearby charges, lowered the first supercell's own state by 0.35 eV at −3.", "Only the nearest neighbours are listed, so longer bonds may be left out.", "Every value leaves out spin–orbit coupling, which in r²SCAN hardly changes the host's gap.", "The host was relaxed with its symmetry kept. On a coarser k-mesh that both codes took, VASP's gap with the supercell's PAW files differs from our DFT code's in HSE06 by +0.005 eV (+0.1%), and in DD-RSH-CAM by +0.015 eV (+0.2%).", "DD-RSH-CAM's share of exact exchange comes from the electronic permittivity in r²SCAN, and wasn't made self-consistent. Fitted to the screening in the random-phase approximation on r²SCAN's bands, its inverse range is 1.41 Å⁻¹.", "The search can still miss a lower structure. In 91 settled defects of a random sample, twelve further random starting structures at each charge that they held lowered the least energy at some Fermi level by over 0.1 eV in 11, in r²SCAN's first supercell. The median of those falls was 0.4 eV (17% of the gap), and the largest 1.9 eV. Counting unstable charges too, 27 of 424 states fell by over 0.1 eV. This record's values include no such further random structures.", "At a charge of −3, the search's last stage replaced its earlier state, for a gain of under 0.5 eV. That earlier state could still be the lower in a larger supercell or a hybrid.", "To scale any error here, 0.1 eV is 1.5% of this crystal's gap in HSE06. The tests and other runs of ours that the methods' notes cite mostly used earlier builds of the programs."], "on r²SCAN": ["Aligned by the mean electrostatic potential, HSE06's valence-band top lies 0.72 eV below r²SCAN's, and its conduction-band bottom 0.27 eV above r²SCAN's, whose gap is 5.63 eV with the supercell's settings. Unless it is said below, a deep level stays put while those edges move, so its depth changes by that edge's shift.", "With r²SCAN, VASP also relaxed the states that are stable or nearly so in a larger supercell, of 160 atoms whose images lie 13.2 Å apart, and corrected them likewise. That changed their energies by −0.07 eV at +1, −0.01 eV at 0, +0.02 eV at 0 with the hole trapped, +0.11 eV at −1, −0.06 eV at −2, +0.22 eV at −3 and −0.03 eV at −4. The results include those changes, while the structures and the relaxation that follows a capture are the first cell's. Any other charge takes the change of the nearest one that was repeated without a trapped carrier. Counting from the valence-band top, the first cell alone gave (+1/0) unsettled at 1.45 eV; (0/−1) at 2.68 eV; (−1/−3) at 5.59 eV; (−3/−4) at 6.21 eV. A still larger cell might move (−3/−4) and the formation energy by up to as much again, either way.", "The level (+1/0) isn't settled, since if the localised hole comes out too deep, it comes out too near the valence band. The crossing (+1/−1) doesn't depend on that, and lies 2.16 eV above the valence-band top. At the level (0/−1) the hole is localised on and around one O (one with 1 Bi and 1 Si neighbours). Its energy is taken from the orbital that it empties, in the distorted cell with that orbital filled, since r²SCAN would spread it out, and moves with the valence-band top from r²SCAN to HSE06. The level (−1/−3) takes more than one electron at once (negative U), and there the charge −2 lies 0.37 eV higher.", "At a charge of +1, it has 1 O at 2.01 Å and 3 N at 2.04 to 2.07 Å, where Si had 1 O at 1.62 Å and 3 N at 1.72 Å. At a charge of −1, it has 3 N at 2.18 to 2.26 Å and 1 O at 2.20 Å, where Si had 1 O at 1.62 Å and 3 N at 1.72 Å, and lies 0.7 Å off the site, and one O atom has moved 1.0 Å away from the defect's site. At a charge of −3, it has 2 N at 2.26 to 2.40 Å, 1 O at 2.53 Å and 1 Si at 2.57 Å, where Si had 1 O at 1.62 Å and 3 N at 1.72 Å (of which 1 N is now 3.21 Å away), and lies 1.7 Å off the site, and one O atom has moved 2.4 Å away from the defect's site. At a charge of −4, with one unpaired electron and 74% of the atoms' spin on one Bi, it has 1 O at 2.45 Å, 3 N at 2.51 to 2.98 Å and 1 Si at 2.53 Å, where Si had 1 O at 1.62 Å and 3 N at 1.72 Å, and lies 1.5 Å off the site, and one O atom has moved 2.5 Å away from the defect's site. At a charge of 0 the defect has the localised hole. 33% of its orbital is on one O, with 28% on one Bi and 19% on one N nearby. The O's bond to Si, of 1.61 Å, lengthens by 0.03 Å, and its bond to Bi, of 2.20 Å, shortens by 0.07 Å. The O moves 0.50 Å relative to those neighbours.", "At a charge of 0 the defect can capture an electron from the conduction-band bottom, which frees 3.85 eV. The atoms then move, by 4.7 amu^½ Å in mass-weighted distance, and give 1.09 eV to phonons, so the emission peaks at 2.75 eV. Of that relaxation, 0.28 eV is the correction for the cell's size, mostly for the ions' polarisation beyond it. The motion and its forces are only those within the cell. By the forces that set off that motion, the phonons' mean energy is 76 meV. That makes the band 0.68 eV wide at half its height in the cold, and 0.72 eV at 300 K. The two states' parabolas cross 1.7 eV up, which is the classical barrier to capture without light. Any error in HSE06's gap passes into these energies. Stiff modes rule the phonons' mean energy, and far softer ones the atoms' motion, so that Huang–Rhys factor can't be trusted. The electron is taken from its band's edge, though by this method it first traps itself in this crystal, by perhaps 0.17 eV, which would lower the zero-phonon line by as much. In our tests of an earlier version of this method in GaN, emission peaks were 0.15 to 0.9 eV too low, or 4 to 26% of its gap.", "Spin–orbit coupling is left out, and could move a level in the 6p shell of Bi by half an eV or more, though hardly one in its 6s shell.", "By this method a hole also traps itself in the perfect crystal, by 0.26 eV, so no more than the rest of its depth binds it to the defect.", "These numbers aren't settled, and are only for information. Counted from the valence-band top, the runs put the level (+1/0) at 1.54 eV.", "N₂ and O₂ are taken as no richer than at 1000 K and 1 bar, and all else is at 0 K. With the Fermi level less than 0.04 eV below the conduction-band bottom its energy is below zero, so it would form until it had pushed the Fermi level back.", "The supercell's shape and volume were held, and the strain around this Bi reaches its images, so the formation energies may be too high or too low.", "The size correction reaches 6.2 eV in the first supercell, so the energy at a charge of −3, −4 and −5 is less sure. The charge 0 may not be stable, since its hole moves with a band edge that may lie far beyond HSE06's. HSE06 often makes so wide a gap too narrow, by a few tenths of an eV or, in the widest, by over 2 eV, so levels may lie further from one edge or both than is given, and one just inside the true gap may be missed. The edges' error also passes into the formation energies of charged states, and of those with a shallow or localised carrier.", "The chemical potentials rest on energies at 0 K in r²SCAN, by our DFT code, of the elements, the host and any competing phases, each relaxed within its symmetry and searched for lower magnetic states in small cells. Those phases were picked from lists of known and predicted crystals by earlier calculations and learned potentials' estimates, so one may have been missed. Unmeasured cells that seem to be only the host with a little of the guest weren't counted."], "on HSE06": ["Our DFT code then relaxed the perfect cell and nine of the defect's structures in HSE06, on the same lattice. The perfect cell's atoms hardly moved. The valence-band top and the gap of 6.60 eV are HSE06's by our DFT code for the crystal's own cell, whose atoms were relaxed likewise, but on a k-mesh and with its symmetry kept. That narrowed the gap by 0.02 eV.", "At each structure's end our DFT code searched for a lower electronic state, with the net spin free. The atoms were held in that search, so it can miss a state that is lower only once they have moved. For the states that count it found none more than 0.03 eV lower.", "At a charge of −2 the defect was also relaxed from the structure and spin that it first had in DD-RSH-CAM, which gave no clearly lower state that it holds tightly.", "With r²SCAN, VASP also relaxed the states that are stable or nearly so in a larger supercell, of 160 atoms whose images lie 13.2 Å apart, and corrected them likewise. That changed their energies by −0.07 eV at +1, +0.02 eV at 0, +0.11 eV at −1, −0.06 eV at −2, +0.22 eV at −3 and −0.03 eV at −4. HSE06 wasn't run in that cell, and its energies at those charges are given the same changes. A still larger cell might move a level by up to as much again, either way. Any other charge takes the change of the nearest one that was repeated without a trapped carrier. Where its own hole is spread and not trapped, that state takes the change of the one without it.", "As the Fermi level rises through the gap, the defect's charge goes from +1 to 0, then −1, then −3, then −4. (+1/0) lies 1.94 eV above the valence-band top and 4.66 eV below the conduction-band bottom. (0/−1) lies 2.48 eV above the valence-band top and 4.11 eV below the conduction-band bottom. (−1/−3) lies 5.63 eV above the valence-band top and 0.97 eV below the conduction-band bottom. It takes more than one electron at once (negative U), and there the charge −2 lies 0.40 eV higher. (−3/−4) lies 5.90 eV above the valence-band top and 0.70 eV below the conduction-band bottom.", "Counting from the valence-band top, the study from r²SCAN's energies, in HSE06's gap of 6.62 eV on r²SCAN's structure, has (+1/0) unsettled at 1.54 eV; (0/−1) at 2.77 eV; (−1/−3) at 5.65 eV; (−3/−4) at 5.96 eV. That study's energy at a charge of 0 isn't plain r²SCAN's, whose self-interaction tends to spread a carrier. The trapped hole's energy is taken from its orbital, as calculated in the same structure without that carrier.", "At a charge of +1, it has 1 O at 1.96 Å and 3 N at 2.02 Å, where Si had 1 O at 1.62 Å and 3 N at 1.72 Å. At a charge of 0, with one unpaired electron and 73% of the atoms' spin on one O, one Bi and one N, it has 1 O at 2.10 Å and 3 N at 2.11 Å, where Si had 1 O at 1.62 Å and 3 N at 1.72 Å, and lies 0.4 Å off the site, and one O atom has moved 0.9 Å away from the defect's site. At a charge of −1, it has 3 N at 2.15 to 2.25 Å and 1 O at 2.17 Å, where Si had 1 O at 1.62 Å and 3 N at 1.72 Å, and lies 0.6 Å off the site, and one O atom has moved 1.0 Å away from the defect's site. At a charge of −3, it has 2 N at 2.23 to 2.37 Å, 1 O at 2.56 Å and 1 Si at 2.58 Å, where Si had 1 O at 1.62 Å and 3 N at 1.72 Å (of which 1 N is now 3.21 Å away), and lies 1.6 Å off the site, and one O atom has moved 2.4 Å away from the defect's site. At a charge of −4, with one unpaired electron and 60% of the atoms' spin on one Bi, it has 1 O at 2.48 Å, 3 N at 2.49 to 2.98 Å and 1 Si at 2.54 Å, where Si had 1 O at 1.62 Å and 3 N at 1.72 Å, and lies 1.5 Å off the site, and one O atom has moved 2.5 Å away from the defect's site.", "The defect's own relaxation in HSE06 gained 0.09 eV at +1, 0.04 eV at 0, 0.03 eV at −1, 0.03 eV at −2, 0.02 eV at −3, 0.02 eV at −4 and 0.01 eV at −5. With self-interaction taken out, the study in r²SCAN traps a hole 2.77 eV from the valence-band top, at a charge of 0. Methods can differ by half an eV or more on such a carrier, even on one structure.", "At a charge of 0 the defect can capture an electron from the conduction-band bottom, which frees 4.11 eV. The atoms then move, by 4.6 amu^½ Å in mass-weighted distance, and give 1.21 eV to phonons, so the emission peaks at 2.91 eV. Of that relaxation, 0.29 eV is the correction for the cell's size, mostly for the ions' polarisation beyond it. The motion and its forces are only those within the cell. By the forces that set off that motion, the phonons' mean energy is 79 meV. That makes the band 0.73 eV wide at half its height in the cold, and 0.76 eV at 300 K. The two states' parabolas cross 1.8 eV up, which is the classical barrier to capture without light. Any error in HSE06's gap passes into these energies. Stiff modes rule the phonons' mean energy, and far softer ones the atoms' motion, so that Huang–Rhys factor can't be trusted. This hybrid's light, as it's calculated here, wasn't checked against measurement.", "Spin–orbit coupling is left out, and could move a level in the 6p shell of Bi by half an eV or more, though hardly one in its 6s shell.", "HSE06 often makes so wide a gap too narrow, by a few tenths of an eV or, in the widest, by over 2 eV, so levels may lie further from one edge or both than is given, and one just inside the true gap may be missed."], "on DD-RSH-CAM": ["Our DFT code then relaxed the perfect cell and ten of the defect's structures in DD-RSH-CAM, on the same lattice. The perfect cell's atoms moved by up to 0.09 Å, which gained 0.27 eV, and the defect's structures were given the same moves beforehand. The valence-band top and the gap of 8.13 eV are DD-RSH-CAM's by our DFT code for the crystal's own cell, whose atoms were relaxed likewise, but on a k-mesh and with its symmetry kept. That narrowed the gap by 0.09 eV. DD-RSH-CAM's share of exact exchange falls from 100% at short range to 31% at long range, which is the inverse of the crystal's electronic permittivity, and is half way between at 0.3 Å.", "At each structure's end our DFT code searched for a lower electronic state, with the net spin free. The atoms were held in that search, so it can miss a state that is lower only once they have moved. For the states that count it found none more than 0.03 eV lower.", "At a charge of −2 the defect was also relaxed from the structure and spin that it first had in HSE06, which gave no clearly lower state that it holds tightly. At a charge of +1 the defect was also relaxed from this hybrid's state at a charge of 0, with a further hole put on another O nearby, which gave no clearly lower state with that hole trapped.", "With r²SCAN, VASP also relaxed the states that are stable or nearly so in a larger supercell, of 160 atoms whose images lie 13.2 Å apart, and corrected them likewise. That changed their energies by −0.07 eV at +1, +0.02 eV at 0, +0.11 eV at −1, −0.06 eV at −2, +0.22 eV at −3 and −0.03 eV at −4. DD-RSH-CAM wasn't run in that cell, and its energies at those charges are given the same changes. A still larger cell might move a level by up to as much again, either way. Any other charge takes the change of the nearest one that was repeated without a trapped carrier. Where its own hole is spread and not trapped, that state takes the change of the one without it.", "As the Fermi level rises through the gap, the defect's charge goes from +1 to 0, then −1, then −3, then −4, then −5. (+1/0) lies 3.02 eV above the valence-band top and 5.11 eV below the conduction-band bottom. (0/−1) lies 3.57 eV above the valence-band top and 4.55 eV below the conduction-band bottom. (−1/−3) lies 6.82 eV above the valence-band top and 1.31 eV below the conduction-band bottom. It takes more than one electron at once (negative U), and there the charge −2 lies 0.44 eV higher. (−3/−4) lies 6.93 eV above the valence-band top and 1.20 eV below the conduction-band bottom. (−4/−5) lies 7.88 eV above the valence-band top and 0.25 eV below the conduction-band bottom.", "Counting from the valence-band top, the study from r²SCAN's energies, in HSE06's gap of 6.6 eV, has (+1/0) unsettled at 1.54 eV; (0/−1) at 2.77 eV; (−1/−3) at 5.65 eV; (−3/−4) at 5.96 eV. That puts (0/−1) 3.85 eV, (−1/−3) 0.97 eV and (−3/−4) 0.66 eV below HSE06's conduction-band bottom. That study's energy at a charge of 0 isn't plain r²SCAN's, whose self-interaction tends to spread a carrier. The trapped hole's energy is taken from its orbital, as calculated in the same structure without that carrier.", "At a charge of +1, it has 1 O at 1.94 Å and 3 N at 1.99 Å, where Si had 1 O at 1.61 Å and 3 N at 1.72 Å. At a charge of 0, with one unpaired electron and 78% of the atoms' spin on one O, one N and one Bi, it has 3 N at 2.07 to 2.12 Å and 1 O at 2.08 Å, where Si had 1 O at 1.61 Å and 3 N at 1.72 Å, and lies 0.4 Å off the site, and one O atom has moved 0.9 Å away from the defect's site. At a charge of −1, it has 3 N at 2.12 to 2.26 Å and 1 O at 2.15 Å, where Si had 1 O at 1.61 Å and 3 N at 1.72 Å, and lies 0.6 Å off the site, and one O atom has moved 1.0 Å away from the defect's site. At a charge of −3, it has 2 N at 2.21 to 2.35 Å, 1 Si at 2.59 Å and 1 O at 2.62 Å, where Si had 1 O at 1.61 Å and 3 N at 1.72 Å (of which 1 N is now 3.21 Å away), and lies 1.6 Å off the site, and one O atom has moved 2.5 Å away from the defect's site. At a charge of −4, with one unpaired electron and 62% of the atoms' spin on one Bi, it has 1 O at 2.50 Å, 3 N at 2.50 to 3.01 Å and 1 Si at 2.52 Å, where Si had 1 O at 1.61 Å and 3 N at 1.72 Å, and lies 1.5 Å off the site, and one O atom has moved 2.6 Å away from the defect's site.", "The defect's own relaxation in DD-RSH-CAM gained 0.18 eV at +1, 0.08 eV at 0, 0.11 eV at −1, 0.20 eV at −2, 0.26 eV at −3, 0.28 eV at −4 and 0.27 eV at −5. With self-interaction taken out, the study in r²SCAN traps a hole 2.77 eV from the valence-band top, at a charge of 0. Methods can differ by half an eV or more on such a carrier, even on one structure.", "At a charge of 0 the defect can capture an electron from the conduction-band bottom, which frees 4.55 eV. The atoms then move, by 4.3 amu^½ Å in mass-weighted distance, and give 1.21 eV to phonons, so the emission peaks at 3.34 eV. Of that relaxation, 0.29 eV is the correction for the cell's size, mostly for the ions' polarisation beyond it. The motion and its forces are only those within the cell. By the forces that set off that motion, the phonons' mean energy is 81 meV. That makes the band 0.74 eV wide at half its height in the cold, and 0.77 eV at 300 K. The two states' parabolas cross 2.3 eV up, which is the classical barrier to capture without light. Any error in DD-RSH-CAM's gap passes into these energies. Stiff modes rule the phonons' mean energy, and far softer ones the atoms' motion, so that Huang–Rhys factor can't be trusted. This hybrid's light, as it's calculated here, wasn't checked against measurement.", "Spin–orbit coupling is left out, and could move a level in the 6p shell of Bi by half an eV or more, though hardly one in its 6s shell. That near the conduction-band bottom, and at so high a charge, (−4/−5) may not lie in the gap at all, given the error of the correction for the cell's size. At a charge of −5 the correction for the cell's size is 7.1 eV. It takes the charge as a point, and hasn't been tested here at so high a charge, so what rests on that state is less sure than usual.", "In the study in r²SCAN, the last electron at a charge of −5 is bound hardly more deeply, if at all, than one that traps itself in the perfect crystal, which gains perhaps 0.17 eV with its self-interaction avoided. So it may belong or pass to the host, and that charge may not be stable. In our tests on oxides of Zn, Cd or main-group metals, DD-RSH-CAM's gap was usually wider than the measured one, in nine of them by 0.7 eV on average. So this gap may be too wide, and levels may lie nearer one edge or both than is given.", "The search can miss holes that are trapped on separate anions, and the hybrid was given a further start for them only where its notes say so, on one choice of atoms. So a state with several holes may lie lower than any here, by some tenths of an eV or more, which would move or add levels on the valence band's side."]}, "run_times": ["HSE06 single point, with a search for lower states, in our DFT code (80 atoms): 199 s on 8 vCPUs (AMD EPYC).", "HSE06 relaxation, with a search for lower states, in our DFT code, 2 runs (80 atoms): 94 to 238 s each on 8 vCPUs (AMD EPYC).", "HSE06 band edges of the host in our DFT code (10 atoms): 11 s on 16 vCPUs (AMD EPYC).", "HSE06 relaxation of the host's own cell in our DFT code (10 atoms): 100 s on 8 vCPUs (Intel Xeon).", "HSE06 band edges of the host in our DFT code (10 atoms): 27 s on 8 vCPUs (Intel Xeon).", "HSE06 relaxation, with a search for lower states, in our DFT code, 8 runs (80 atoms): 13 to 22 s each on one H200.", "DD-RSH-CAM single point, with a search for lower states, in our DFT code (80 atoms): 254 s on 8 vCPUs (AMD EPYC).", "DD-RSH-CAM relaxation, with a search for lower states, in our DFT code, 3 runs (80 atoms): 207 to 5,432 s each on 8 vCPUs (AMD EPYC, Intel Xeon).", "DD-RSH-CAM band edges of the host in our DFT code (10 atoms): 16 s on 16 vCPUs (AMD EPYC).", "DD-RSH-CAM relaxation of the host's own cell in our DFT code (10 atoms): 52 s on 8 vCPUs (AMD EPYC).", "DD-RSH-CAM band edges of the host in our DFT code (10 atoms): 79 s on 8 vCPUs (Intel Xeon).", "DD-RSH-CAM relaxation, with a search for lower states, in our DFT code, 8 runs (80 atoms): 21 to 34 s each on one H200.", "HSE06 single point, with a search for lower states, in our DFT code (80 atoms): 9 s on one H200.", "DD-RSH-CAM single point, with a search for lower states, in our DFT code (80 atoms): 10 s on one H200.", "HSE06 single point of a reference in our DFT code, 2 runs (2 atoms): 11 to 30 s each on 8 vCPUs (AMD EPYC).", "r²SCAN single point, with a search for lower states, in our DFT code, 6 runs (80 atoms): 37 to 60 s each on 8 vCPUs (AMD EPYC).", "r²SCAN single point of a reference in our DFT code, 2 runs (2 atoms): 3 to 5 s each on 8 vCPUs (AMD EPYC).", "G₀W₀ of the host in our DFT code (10 atoms): 10 s on 16 vCPUs (AMD EPYC).", "G₀W₀ of a doped supercell in our DFT code, 2 runs (80 atoms): 51 to 217 s each on 16 vCPUs (AMD EPYC, Intel Xeon)."]}